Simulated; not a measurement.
{"formula": "MgFeF5", "space_group": "P2_1/c", "property": "refractive index and optical absorption", "method": {"name": "r²SCAN+U by independent particles, moved to HSE06's gap, without excitons, local fields, phonons or spin–orbit coupling", "program": "dft", "known_error": "We have no test on magnets, and in our tests on 54 other crystals with direct gaps over 1.2 eV, it missed the refractive index measured below the gap by 3% on average."}, "notes": ["In a magnet one shift for all transitions is crude, and those within an ion's own shell, which colour many such crystals, are missing.", "The onsets share the error of HSE06's gap. In our tests on 44 magnetic insulators of 3d metals, HSE06 missed the measured gap, mostly an edge of absorption, by 0.7 eV on average, and was usually too wide.", "Coordinates of k are in the reciprocal axes of the conventional cell.", "The remaining notes are on the crystal's structure and ground state.", "In our tests on five chlorides and bromides, the gap in r²SCAN with a U was up to 1.5 eV too narrow. We have tested no fluoride, whose gap may be several eV too narrow.", "r²SCAN+U can choose the wrong magnetic order, or give one to a crystal that really has none."], "caution": "Some of these results are doubtful; see the notes after them.", "structure": {"cell": {"a": 5.053, "b": 9.605, "c": 7.423, "beta": 109.14}, "sites": [["Mg", "4e", 0.0217, 0.0136, 0.2222], ["Fe", "4e", 0.3953, 0.2388, 0.6238], ["F", "4e", 0.0915, 0.1138, 0.6109], ["F", "4e", 0.1425, 0.1075, 1.0093], ["F", "4e", 0.291, 0.6415, 0.3376], ["F", "4e", 0.3298, 0.1797, 0.3563], ["F", "4e", 0.3649, 0.5911, 0.7709]], "relaxed_in": "r²SCAN+U (U = 2.5 eV on Fe)", "starting_structure": "a calculated one from the Materials Project"}, "values": {"refractive_index_at_long_wavelengths": 1.48, "electronic_permittivity": 2.2, "refractive_index_at_589_nm": 1.5, "refractive_index_at_589_nm_by_polarisation": {"along c": 1.48, "perpendicular to the bc plane": 1.51, "along b": 1.51}, "birefringence_at_long_wavelengths": 0.034, "birefringence_at_589_nm": 0.037, "abbe_number": 45, "onset_of_direct_absorption_at_1_per_μm_eV": 5.18, "onset_above_band_gap_eV": 0.03, "onset_of_direct_absorption_at_10_per_μm_eV": 5.86, "direct_absorption_at_589_nm_per_μm": 0, "efficiency_of_an_ideal_solar_cell_0.5_μm_thick_by_direct_absorption_percent": 0.0}, "ground_state": {"method": "r²SCAN+U", "program": "dft", "energy_above_hull_meV_per_atom": 59, "magnetic_order": "antiferromagnetic"}, "notes_on_the_results": {"notes": ["Every transition is moved up by 1.35 eV, which makes the least direct gap 5.17 eV, as in HSE06. That is also its band gap, to within 0.02 eV.", "The transition across r²SCAN+U's least direct gap, at the zone-boundary point k = (0, 0, 0.5), is forbidden or nearly so: its Kane energy 2|p|²/m is under 0.01 eV. No transition at that point up to 3.0 eV higher has a mean Kane energy of 1 eV.", "Some polarisation reaches 1 per μm at 5.17 eV, but from 5.43 to 5.66 eV none does, and only at 5.68 eV do they all. The first polarisation lies along b and the last at 44° from a, 90° apart. In between, the strongest absorption falls back to 0.02 per μm, at 5.62 eV.", "Up to 12 eV, the mean ε₂, smoothed by 0.1 eV, has peaks of 1.8 at 6.3 eV and 1.3 at 9.2 eV.", "A weaker band lies below the main absorption, and the onset at 1 per μm may be either's."]}, "run_times": {"this_property": ["HSE06 single point with band energies (28 atoms, 24 k-points, bands at 4 k-points, spin-polarised): 95 s on 16 vCPUs (Intel Xeon).", "r²SCAN+U single point with independent-particle optics (28 atoms, 108 k-points, 219 bands, k·p interpolation between the k-points, spin-polarised): 2.8 min on 16 vCPUs (Intel Xeon).", "r²SCAN+U single point with independent-particle optics (28 atoms, 108 k-points, 1 k-point for the optics, 66 empty bands, spin-polarised): 3.4 min on 16 vCPUs (Intel Xeon).", "Together these used 2.1 vCPU-hours."]}}